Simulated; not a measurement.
{"material": "C2/c Cu₆Sn₅(001) on Fd-3m HfMo₂(110)", "family": "joints between two conductors", "design": {"substrate": "HfMo2", "film": "Cu6Sn5", "fit": 1}, "method": "One abrupt interface between two stoichiometric slabs in vacuum, at 0 K, with the film strained to the substrate. Each crystal was relaxed beforehand in r²SCAN+rVV10 in VASP. The learned potential PET-MAD ranked its faces and endings, and with D3 chose the arrangement, and but for a ferromagnet set the film's thinning and inner displacements and each slab's far face, which DFT holds as they are. r²SCAN+rVV10 in our DFT code (PAW, 480 eV, dipole correction) relaxed up to 6 Å on each side of the interface, and the same atoms of each slab alone, for up to three pairs of endings. The values are those of the pair with the highest work of separation less what its two cuts cost in the potential.", "check_against_measurements": {"summary": "The works were compared with published values for 30 pairs. The 6 pairs of solid elements, whose values rest on estimated surface energies, were 0.27 J/m² off (root mean square), but the 24 of a metal on a carbide, nitride or boride, mostly measured as liquid drops and then raised by 28% (the median by which the solid metals' calculated surface energies exceed their liquids' measured surface tensions), were 1.3 J/m² too high on average, and their differences hardly beat predicting none (1.15 against 1.26 J/m²). The work functions of 41 faces, nearly all of elements, were 0.31 eV off, and 0.11 eV too low on average. Works between other compounds, and the distance, are unchecked. About a fifth of the library was added after this comparison: most of its magnets, ordered alloys and semimetals, every crystal of over 24 atoms, and those with Pr, Nd or a noble gas.", "properties": {"work of separation": {"bar": "missed, with an error in a change of 1.18 J/m², against a bar of 0.45 and 1.44 for predicting no change", "least_change_taken_as_resolved": "1.45 J/m²"}, "contact potential": {"bar": "missed, with an error in a change of 0.41 eV, against a bar of 0.30 and 0.82 for predicting no change", "least_change_taken_as_resolved": "0.45 eV"}}}, "known_limit": "Where a line on other endings gives only their values, their warnings weren't printed. Such an ending may have a field, charge in its bands, next to no gap or rearranged atoms, as about half of those in a test of junctions did.", "warnings": ["Nothing tests whether the two crystals would react, or whether this interface could be grown. Other faces, endings or oxygen contents can give very different values."], "caution": "Some of these results are doubtful; see the notes after them.", "substrate": {"formula": "HfMo2", "space_group": "Fd-3m", "lattice_lengths_A": [7.535, 7.535, 7.535], "face": "(110)", "cells_in_the_ending": 1, "outer_planes_before_relaxing": "Hf₂Mo₂, Mo₂ at 1.3 Å, Hf₂Mo₂ at 2.7 Å", "bare_work_function_eV": 4.11}, "film": {"formula": "Cu6Sn5", "space_group": "C2/c", "lattice_lengths_A": [10.944, 7.237, 9.824], "face": "(001)", "cells_in_the_ending": 1, "outer_planes_before_relaxing": "Cu, Sn at 0.3 Å, Cu at 0.9 Å, CuSn at 1.4 Å", "bare_work_function_eV": 4.49}, "fit": "2 cells of Cu₆Sn₅(001) on 2 of HfMo₂(110), with [010] along [001], in 80.3 Å² and 126 atoms; the film is strained by +4.1% and −2.6% in the plane and −0.6% along its normal", "values": {"work_of_separation_J_per_m2": 3.6, "shortest_distance_across_A": 2.56, "contact_potential_eV": 0.38}, "standard_errors": {"work_of_separation_J_per_m2": 0.02, "contact_potential_eV": 0.02, "shortest_distance_across_A": 0.04}, "definitions": {"work_of_separation_J_per_m2": "The energy to part the interface into two relaxed slabs, with the film still strained.", "shortest_distance_across_A": "The shortest distance between an atom of the substrate and one of the film.", "contact_potential_eV": "The film's work function less the substrate's, on the bare faces that join.", "standard_errors": "Rough allowances for tied endings, a field in a slab or charge in r²SCAN's bands. They aren't statistical, and leave out the method's own error."}, "search": ["the learned potential PET-MAD, with D3's dispersion, relaxed 96 placings of 9 pairs of endings, and has a work of separation of 3.66 J/m² for this one", "HfMo₂ ends, before relaxing and in one cell of its face, in Hf₂Mo₂, Mo₂ at 1.3 Å, Hf₂Mo₂ at 2.7 Å", "Cu₆Sn₅ ends, before relaxing and in one cell of its face, in Cu, Sn at 0.3 Å, Cu at 0.9 Å, CuSn at 1.4 Å"], "other_endings": ["in the same DFT with HfMo₂ ending in Mo, Hf₂Mo₂ at 1.3 Å, Mo₂ at 2.7 Å, which ranks 0.07 J/m² behind: contact potential +0.36 eV and work of separation 3.55 J/m²", "in the same DFT with HfMo₂ ending in Mo, Hf₂Mo₂ at 1.3 Å, Mo₂ at 2.7 Å and Cu₆Sn₅ ending in Cu, CuSn at 0.9 Å, Sn at 1.3 Å, Cu at 2.1 Å, which ranks 0.07 J/m² behind: contact potential +0.42 eV and work of separation 3.60 J/m²", "another pair of endings ties with the first, in this ranking or in the potential's alone, so its values could have come first"], "bonding": "shortest distance across 2.56 Å (Cu–Mo, the film's atom first); contacts within 1.17 times their covalent radii and 0.7 Å of both atoms' shortest: Cu–Mo 14.9 per nm² at 2.56–3.02 Å, Cu–Hf 16.2 per nm² at 2.70–3.54 Å, Sn–Mo 10.0 per nm² at 2.73–3.07 Å, Sn–Hf 12.5 per nm² at 2.96–3.44 Å", "structure": {"cell_A": [[0.0, 7.535, 0.0], [-10.656, 0.0, 0.0], [0.0, 0.0, 40.32]], "symbols": "Mo Mo Hf Hf Mo Mo Mo Mo Hf Hf Mo Mo Mo Mo Hf Hf Mo Mo Mo Mo Hf Hf Mo Mo Mo Mo Hf Hf Mo Mo Mo Mo Hf Hf Mo Mo Mo Mo Hf Hf Mo Mo Mo Mo Hf Hf Mo Mo Mo Mo Hf Hf Mo Mo Mo Mo Hf Hf Mo Mo Sn Cu Sn Cu Sn Cu Cu Sn Cu Sn Cu Sn Cu Sn Cu Sn Cu Cu Sn Cu Sn Cu Sn Cu Sn Cu Sn Cu Cu Sn Cu Sn Cu Sn Cu Sn Cu Sn Cu Cu Sn Cu Sn Cu Sn Cu Sn Cu Sn Cu Cu Sn Cu Sn Cu Sn Cu Sn Cu Sn Cu Cu Sn Cu Sn Cu", "substrate_atoms": 60, "positions_from_the_learned_potential_A": [[-2.65, 2.86, 6.98], [-5.32, 6.56, 6.97], [-2.66, 5.65, 8.14], [-5.32, 3.78, 8.15], [-3.99, 0.94, 8.07], [-1.33, 0.94, 8.07], [-5.32, 6.57, 9.42], [-2.66, 2.85, 9.42], [-5.33, 1.89, 10.74], [-2.66, 0.0, 10.74], [-1.33, 4.71, 10.76], [-3.99, 4.71, 10.76], [-2.66, 2.83, 12.06], [-5.33, 6.59, 12.06], [-2.66, 5.65, 13.39], [-5.33, 3.77, 13.39], [-4.0, 0.94, 13.39], [-1.33, 0.94, 13.39], [-5.34, 6.58, 14.7], [-2.67, 2.84, 14.67], [-5.35, 1.89, 16.03], [-2.66, 7.52, 16.0], [-1.33, 4.69, 16.05], [-4.0, 4.71, 16.05], [-2.67, 2.81, 17.33], [-5.34, 6.62, 17.35], [-2.57, 5.56, 18.63], [-5.32, 3.74, 18.61], [-3.91, 0.95, 18.6], [-1.36, 0.84, 18.61], [-7.98, 2.86, 6.98], [-10.65, 6.56, 6.97], [-7.99, 5.65, 8.14], [-10.65, 3.78, 8.15], [-9.32, 0.94, 8.07], [-6.66, 0.94, 8.07], [-10.65, 6.57, 9.42], [-7.99, 2.85, 9.42], [-10.66, 1.89, 10.74], [-7.99, 0.0, 10.74], [-6.66, 4.71, 10.76], [-9.32, 4.71, 10.76], [-7.99, 2.83, 12.06], [0.0, 6.59, 12.06], [-7.99, 5.65, 13.39], [0.0, 3.77, 13.39], [-9.32, 0.94, 13.39], [-6.66, 0.94, 13.39], [-10.65, 6.57, 14.69], [-7.99, 2.84, 14.72], [-10.65, 1.87, 16.0], [-8.0, 0.01, 16.05], [-6.67, 4.73, 16.11], [-9.32, 4.72, 16.11], [-8.01, 2.86, 17.42], [-10.65, 6.55, 17.4], [-8.01, 5.78, 18.8], [-0.06, 3.69, 18.6], [-9.44, 0.94, 18.66], [-6.73, 0.96, 18.79], [-9.26, 1.5, 33.35], [-2.84, 2.92, 32.9], [-6.98, 4.15, 33.01], [-0.5, 2.87, 32.09], [-4.91, 1.66, 31.99], [-8.86, 3.09, 31.19], [-2.42, 1.65, 30.75], [-7.68, 0.63, 30.76], [-6.57, 3.08, 30.36], [-5.26, 5.36, 29.78], [-4.26, 2.85, 29.47], [-8.57, 4.14, 28.66], [-2.01, 2.85, 28.42], [-6.16, 1.59, 28.14], [-10.43, 2.82, 27.37], [-4.09, 4.05, 27.05], [-8.12, 2.66, 26.46], [-6.98, 0.29, 26.01], [-6.98, 5.13, 26.01], [-5.84, 2.66, 25.56], [-4.53, 0.31, 24.98], [-3.47, 2.82, 24.71], [-7.6, 1.53, 23.64], [-1.17, 2.95, 23.69], [-5.36, 4.18, 23.52], [-9.63, 2.92, 22.5], [-2.96, 1.52, 22.45], [-6.48, 4.71, 21.28], [-6.8, 7.44, 21.54], [-5.38, 2.11, 21.08], [-3.82, 4.56, 21.29], [-8.21, 3.06, 20.22], [-2.67, 2.88, 19.94], [-3.93, 5.26, 33.35], [-8.17, 6.69, 32.9], [-1.65, 0.38, 33.01], [-5.83, 6.63, 32.09], [-10.24, 5.43, 31.99], [-3.54, 6.86, 31.19], [-7.75, 5.42, 30.75], [-2.35, 4.39, 30.76], [-1.24, 6.85, 30.36], [-10.59, 1.6, 29.78], [-9.59, 6.62, 29.47], [-3.24, 0.37, 28.66], [-7.34, 6.61, 28.42], [-0.84, 5.36, 28.14], [-5.1, 6.59, 27.37], [-9.42, 0.29, 27.05], [-2.79, 6.42, 26.46], [-1.65, 4.06, 26.01], [-1.66, 1.36, 26.01], [-0.51, 6.42, 25.56], [-9.78, 4.07, 24.94], [-8.88, 6.62, 24.69], [-2.42, 5.46, 23.82], [-6.61, 6.49, 23.76], [-0.08, 0.43, 23.31], [-4.41, 6.72, 22.6], [-8.82, 5.61, 22.13], [-2.4, 7.12, 20.87], [-0.63, 1.66, 20.97], [-1.1, 4.44, 21.36], [-10.65, 6.47, 20.09], [-5.07, 6.41, 20.04], [-9.05, 0.64, 21.18]], "relaxed_positions_A": [[-2.65, 2.86, 6.98], [-5.32, 6.56, 6.97], [-2.66, 5.65, 8.14], [-5.32, 3.78, 8.15], [-3.99, 0.94, 8.07], [-1.33, 0.94, 8.07], [-5.32, 6.57, 9.42], [-2.66, 2.85, 9.42], [-5.33, 1.89, 10.74], [-2.66, 0.0, 10.74], [-1.33, 4.71, 10.76], [-3.99, 4.71, 10.76], [-2.66, 2.83, 12.06], [-5.33, 6.59, 12.06], [-2.66, 5.65, 13.39], [-5.33, 3.77, 13.39], [-4.0, 0.94, 13.39], [-1.33, 0.94, 13.39], [-5.34, 6.6, 14.72], [-2.67, 2.83, 14.69], [-5.34, 1.89, 16.08], [-2.67, 7.53, 16.05], [-1.33, 4.7, 16.06], [-4.0, 4.71, 16.05], [-2.68, 2.82, 17.36], [-5.34, 6.64, 17.37], [-2.62, 5.59, 18.63], [-5.35, 3.78, 18.64], [-3.95, 0.98, 18.65], [-1.38, 0.87, 18.66], [-7.98, 2.86, 6.98], [-10.65, 6.56, 6.97], [-7.99, 5.65, 8.14], [-10.65, 3.78, 8.15], [-9.32, 0.94, 8.07], [-6.66, 0.94, 8.07], [-10.65, 6.57, 9.42], [-7.99, 2.85, 9.42], [-10.66, 1.89, 10.74], [-7.99, 0.0, 10.74], [-6.66, 4.71, 10.76], [-9.32, 4.71, 10.76], [-7.99, 2.83, 12.06], [0.0, 6.59, 12.06], [-7.99, 5.65, 13.39], [0.0, 3.77, 13.39], [-9.32, 0.94, 13.39], [-6.66, 0.94, 13.39], [-10.65, 6.58, 14.71], [-8.0, 2.84, 14.74], [-10.66, 1.87, 16.05], [-7.99, 0.03, 16.1], [-6.68, 4.74, 16.11], [-9.32, 4.72, 16.1], [-8.02, 2.86, 17.45], [-10.65, 6.57, 17.41], [-7.98, 5.81, 18.81], [-0.06, 3.69, 18.65], [-9.43, 0.96, 18.69], [-6.72, 0.98, 18.86], [-9.23, 1.4, 33.44], [-2.8, 2.83, 32.99], [-6.94, 4.06, 33.1], [-0.47, 2.77, 32.18], [-4.87, 1.57, 32.08], [-8.83, 3.0, 31.28], [-2.38, 1.55, 30.84], [-7.64, 0.53, 30.85], [-6.53, 2.99, 30.45], [-5.22, 5.27, 29.87], [-4.22, 2.76, 29.56], [-8.53, 4.04, 28.75], [-1.97, 2.75, 28.51], [-6.13, 1.5, 28.23], [-10.4, 2.72, 27.46], [-4.06, 3.96, 27.14], [-8.08, 2.56, 26.55], [-6.94, 0.19, 26.1], [-6.95, 5.03, 26.1], [-5.8, 2.56, 25.65], [-4.5, 0.2, 25.07], [-3.44, 2.72, 24.8], [-7.62, 1.43, 23.79], [-1.15, 2.86, 23.75], [-5.33, 4.08, 23.58], [-9.61, 2.84, 22.58], [-2.97, 1.43, 22.52], [-6.47, 4.75, 21.38], [-6.76, 7.52, 21.65], [-5.32, 2.18, 21.12], [-3.82, 4.61, 21.22], [-8.21, 3.09, 20.26], [-2.64, 2.92, 19.96], [-3.9, 5.17, 33.44], [-8.13, 6.59, 32.99], [-1.61, 0.29, 33.1], [-5.8, 6.54, 32.18], [-10.2, 5.33, 32.08], [-3.5, 6.77, 31.28], [-7.71, 5.32, 30.84], [-2.32, 4.3, 30.85], [-1.2, 6.75, 30.45], [-10.55, 1.5, 29.87], [-9.55, 6.53, 29.56], [-3.2, 0.28, 28.75], [-7.3, 6.52, 28.51], [-0.8, 5.26, 28.23], [-5.07, 6.49, 27.46], [-9.39, 0.19, 27.14], [-2.76, 6.33, 26.55], [-1.61, 3.96, 26.1], [-1.62, 1.26, 26.1], [-0.47, 6.33, 25.65], [-9.76, 3.98, 25.03], [-8.85, 6.52, 24.78], [-2.42, 5.32, 23.94], [-6.6, 6.38, 23.8], [-0.06, 0.38, 23.38], [-4.37, 6.6, 22.68], [-8.84, 5.6, 22.14], [-2.45, 7.15, 20.82], [-0.61, 1.66, 20.99], [-1.11, 4.47, 21.43], [-10.65, 6.45, 20.08], [-5.11, 6.45, 20.08], [-9.02, 0.65, 21.2]], "largest_force_eV_per_A": 0.055}, "notes_on_the_results": {"warnings": ["The interface has rearranged, moving an atom of Cu in Cu₆Sn₅ by 2.3 Å. The work includes that, and another search could end elsewhere."]}, "run_times": ["structure search with the learned potential PET-MAD and D3 (126 atoms): 435 s on 16 vCPUs (AMD EPYC).", "r²SCAN+rVV10 relaxation of a slab in our DFT code, 7 runs (60 to 126 atoms): 52 to 723 s each on 16 vCPUs (AMD EPYC, Intel Xeon).", "r²SCAN+rVV10 single point of a slab in our DFT code, 7 runs (60 to 126 atoms): 79 to 522 s each on 16 vCPUs (AMD EPYC)."]}